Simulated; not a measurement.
{"formula": "Ba2Sc2O5", "space_group": "Pnma", "property": "elastic stiffness", "method": {"name": "r²SCAN, from the stresses under strains of about 1% with the atoms relaxed, at 0 K", "program": "dft", "known_error": "In our tests of r²SCAN on semiconductors and insulators without moments, the bulk modulus was typically 6% from the measured one (167 crystals), and the shear modulus 4%, mostly too high (57)."}, "notes": ["The constants are the independent ones, in Voigt's notation, with x along a and y in the plane of a and b.", "The first three moduli are a polycrystal's, as Hill's means of Reuss's and Voigt's bounds, and they give the sound speeds and the Debye temperature. The hydrostatic bulk modulus is a single crystal's, in the limit of zero pressure. The minimum conductivity is Cahill's estimate of what vibrations alone would carry in the same solid fully disordered, at high temperature, and isn't the crystal's.", "An elastically stable crystal can still have unstable vibrations.", "The remaining notes are on the crystal's structure and ground state.", "The gap in r²SCAN is typically 20 to 30% too narrow, by our tests."], "caution": "The crystal's structure or ground state is in some doubt; see the notes after the results.", "structure": {"cell": {"a": 5.934, "b": 16.324, "c": 6.063}, "sites": [["Ba", "8d", 0.0025, 0.109, 0.4863], ["Sc", "4a", 0, 0, 0], ["Sc", "4c", 0.0307, 0.25, 0.9324], ["O", "4c", 0.3506, 0.25, 0.8426], ["O", "8d", 0.0094, 0.6372, 0.9509], ["O", "8d", 0.2481, 0.0076, 0.7478]], "relaxed_in": "r²SCAN", "starting_structure": "a calculated one from the Alexandria database"}, "values": {"bulk_modulus_GPa": 108, "shear_modulus_GPa": 50.9, "young_modulus_GPa": 132, "poisson_ratio": 0.3, "elastically_stable": true, "elastic_constants_GPa": {"C11": 183, "C12": 79.3, "C13": 56.5, "C22": 158, "C23": 89.7, "C33": 177, "C44": 56.3, "C55": 48.1, "C66": 57.9}, "density_g_per_cm3": 5.03, "hydrostatic_bulk_modulus_GPa": 108, "bulk_modulus_bounds_GPa": [108, 108], "shear_modulus_bounds_GPa": [49.9, 52.0], "universal_anisotropy_index": 0.21, "bulk_over_shear_modulus": 2.11, "young_moduli_along_x_y_z_GPa": [142, 97.3, 125], "linear_compressibilities_along_x_y_z_per_TPa": [3.23, 2.92, 3.14], "longitudinal_sound_speed_km_per_s": 5.91, "transverse_sound_speed_km_per_s": 3.18, "mean_sound_speed_km_per_s": 3.55, "debye_temperature_K": 417, "minimum_lattice_thermal_conductivity_W_per_m_K": 1.1}, "ground_state": {"method": "r²SCAN", "program": "dft", "energy_above_hull_meV_per_atom": 33, "magnetic_order": "none"}, "notes_on_the_results": {"notes": ["The remaining notes are on the crystal's structure and ground state.", "Another structure of this formula, one from the Materials Project in space group Pbam, lies 15 meV per atom below the crystal."]}, "run_times": {"this_property": ["r²SCAN relaxation in a fixed cell for the elastic constants, 7 runs (36 atoms, 32 k-points): from 14 s (1 step) to 39 s (5 steps) on 16 vCPUs (AMD EPYC), summing to 3.5 min."]}}